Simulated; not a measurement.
{"material": "AlN with Ga on 8.33% of the cation sites and La on 8.33% of the cation sites, stress-free", "series": ["AlN with 4 X on cation sites and 4 La on cation sites, in a cell of 48 formula units, stress-free: the element X changes", "AlN with 4 Ga on cation sites and 4 X on cation sites, in a cell of 48 formula units, stress-free: the element X changes", "AlN with n Ga on cation sites and n La on cation sites, in a cell of 48 formula units, stress-free: the number n changes"], "method": "Plane-wave PAW DFT in our DFT code, with static nuclei, in a neutral periodic cell of 48 formula units, Al40Ga4La4N48. Structures were searched with the learned potential PET-MAD, which also proposed the steps, and relaxed on r²SCAN+rVV10's forces at the k-point (¼, ¼, ¼). Values in r²SCAN, PBEsol and LDA are each relaxed again in that functional, on its own lattice, and HSE06's are single points on the r²SCAN+rVV10 structures. Energies, gaps and charges are taken on four k-points that include Γ, after a search for lower electronic states, which also tries spin in the main method, and in the others if the gap is narrow. A gap is between the last filled and the first empty level there, a defect's included. The smooth cutoff is centred at 570 eV, or 510 eV in HSE06. The cell's size and c/a are free, and it keeps its hexagonal shape. The cations are in one fixed quasi-random arrangement. Coordinations are Hoppe's effective ones, with their weighted bond lengths. The dopants' and vacancies' sites aren't searched again in the reversed state, so it can differ in energy. Uniform reversal is a climbing elastic band on which the columns of atoms along c are held in step. The atoms are otherwise free. A barrier is its top over the starting state. That top wasn't tested for a second unstable direction, so a lower way may lie beside it. The polarisation is half the charge that a reversal moves along c, by Berry phases. Those phases, and the images' and the reversed state's energies, are at (¼, ¼, ¼). The steepest slope is the field along c at which the band's own path would run downhill throughout. Nothing is relaxed in a field, so it only estimates the intrinsic coercive field. Real films switch by nuclei and moving walls, at lower fields. The free path holds no atoms, and its barrier depends on the cell's size. It was searched with PET-MAD, on which its way between the saddles rests. The other methods have only the saddle that is highest in the main one.", "known_errors": ["The checks against measurements give mean differences, for r²SCAN+rVV10 unless another method is named. Our marks were set beforehand. A value's is in brackets, and changes between compositions or stresses have to be within 50% of their size, with 80% going the right way.", "The polarisation, against the remanent one of AlScN, AlBN, AlYN, AlGdN, GaScN and ZnMgO films: 7% off on 15 values (mark 10%); the changes are 37% off; 6 of 6 go the right way. This met our marks.", "The steepest slope of a uniform reversal's energy against its polarisation, in stress-free cells, against alloy films' coercive fields: 4.0 times as large on 9 values (mark 50%). This missed our marks. In clamped AlScN it's 6 times. Films switch by nuclei and moving walls.", "That slope's relative changes, against those of coercive fields: the changes are 39% off; 12 of 14 go the right way. This met our marks.", "Barriers have no measured values. Other dopants weren't checked, nor the effects of vacancies.", "VASP's r²SCAN+rVV10 differs by 1% on 6 barriers (of 228 meV per formula unit on average).", "In undoped crystals, on 24 barriers (of 409 meV per formula unit on average), the differences from the RPA are 3% for r²SCAN+rVV10, 4% for r²SCAN, 8% for PBEsol, 4% for LDA and 2% for HSE06.", "The free path is searched twice, the second time harder, and the lower sound one is kept. ", "Our DFT code warns that the Berry phases' mesh is coarse, but 2×2×4 k-points changed 7 polarisations by 0.2% at most.", "Another quasi-random arrangement of the dopants changed 12 uniform barriers by 4% on average, and 19 meV per formula unit at most."], "starting_state": {"r²SCAN+rVV10": {"a_A": 3.18, "c_A": 5.102, "c_over_a": 1.604, "mean_u": 0.3817, "least_and_most_buckling_of_a_column_A": [0.37, 0.7], "volume_per_cation_site_A3": 22.34, "by_element": {"Al": {"coordination": 4.0, "bond_A": 1.903, "bader_charge_e": 2.49}, "Ga": {"coordination": 4.0, "bond_A": 1.967, "bader_charge_e": 1.63}, "La": {"coordination": 4.0, "bond_A": 2.299, "bader_charge_e": 1.78}, "N": {"coordination": 3.7, "bond_A": 1.911, "bader_charge_e": -2.36}}}, "gap_eV": {"r²SCAN+rVV10": 2.9, "HSE06": 3.74}}, "uniform_reversal": {"by the layered hexagonal structure": {"motion": "Each buckled layer flattens, and buckles the other way.", "barrier_meV_per_formula_unit": {"r²SCAN+rVV10": 302.2, "r²SCAN": 309.9, "PBEsol": 256.4, "LDA": 260.9, "HSE06": 296.4}, "polarisation_uC_per_cm2": {"r²SCAN+rVV10": 127.8, "r²SCAN": 127.5, "PBEsol": 126.8, "LDA": 128.8}, "steepest_slope_as_a_field_there_and_back_MV_per_cm": {"r²SCAN+rVV10": [34.3, 33.5], "r²SCAN": [34.8, 34.2], "PBEsol": [30.0, 29.3], "LDA": [30.8, 30.0]}, "reversed_state's_energy_meV_per_formula_unit": {"r²SCAN+rVV10": 4.6, "r²SCAN": 4.4, "PBEsol": 4.8, "LDA": 5.1}, "r²SCAN+rVV10": {"anions'_mean_travel_against_the_cations_A": 1.206, "effective_charge_of_an_anion_over_that_travel_e": -2.96, "images": {"charge_switched_uC_per_cm2": [0.0, 7.3, 18.1, 33.6, 56.0, 87.5, 127.4, 167.2, 198.7, 221.4, 237.2, 248.3, 255.6], "energy_meV_per_formula_unit": [0.0, 18.5, 68.5, 139.5, 217.8, 280.1, 302.1, 280.5, 220.2, 143.8, 73.3, 23.1, 4.6], "largest_force_left_eV_per_A": 0.04}}, "top": {"r²SCAN+rVV10": {"a_A": 3.37, "c_A": 4.362, "c_over_a": 1.294, "mean_u": 0.4996, "least_and_most_buckling_of_a_column_A": [-0.01, 0.02], "volume_per_cation_site_A3": 21.46, "by_element": {"Al": {"coordination": 4.2, "bond_A": 1.943, "bader_charge_e": 2.51}, "Ga": {"coordination": 4.5, "bond_A": 2.014, "bader_charge_e": 1.69}, "La": {"coordination": 4.7, "bond_A": 2.313, "bader_charge_e": 1.77}, "N": {"coordination": 4.0, "bond_A": 1.952, "bader_charge_e": -2.38}}}, "gap_eV": {"r²SCAN+rVV10": 2.73, "HSE06": 3.48}}}}, "lowest_free_path_found": {"search": "PET-MAD relaxed 10 paths, towards 1 reversed state. The one that was kept, by its r²SCAN+rVV10 top, began as the route by the layered hexagonal structure, taken by single columns. It has 22 high summits in PET-MAD, of which r²SCAN+rVV10 refined 1.", "barrier_meV_per_formula_unit": {"r²SCAN+rVV10": 68.1, "r²SCAN": 64.1, "PBEsol": 65.9, "LDA": 69.5, "HSE06": 63.2}, "r²SCAN+rVV10": {"barrier_eV_per_cell": 3.27, "barrier_over_the_lowest_uniform_one": 0.23, "columns_at_the_top": {"under a fifth of the way": 10, "on their way": 1, "over four fifths of the way": 13}}, "top": {"r²SCAN+rVV10": {"a_A": 3.186, "c_A": 5.184, "c_over_a": 1.627, "mean_u": 0.5144, "least_and_most_buckling_of_a_column_A": [-0.75, 0.74], "volume_per_cation_site_A3": 22.79, "by_element": {"Al": {"coordination": 3.9, "bond_A": 1.899, "bader_charge_e": 2.49}, "Ga": {"coordination": 4.0, "bond_A": 1.976, "bader_charge_e": 1.62}, "La": {"coordination": 4.1, "bond_A": 2.316, "bader_charge_e": 1.8}, "N": {"coordination": 3.7, "bond_A": 1.907, "bader_charge_e": -2.36}}}, "gap_eV": {"r²SCAN+rVV10": 2.77, "HSE06": 3.57}}}, "changes": {"from": "AlN, stress-free", "the barrier to uniform reversal by the layered hexagonal structure, in meV per formula unit": {"r²SCAN+rVV10": 76.0, "r²SCAN": 75.1, "PBEsol": 61.9, "LDA": 66.8, "HSE06": 72.8, "methods_agree_on_the_sign": "yes"}, "the barrier on the lowest free path found, in meV per formula unit": {"r²SCAN+rVV10": -26.9, "r²SCAN": -27.3, "PBEsol": -26.6, "LDA": -26.5, "HSE06": -28.8, "methods_agree_on_the_sign": "yes"}, "the polarisation that reverses by the layered hexagonal structure, in μC/cm²": {"r²SCAN+rVV10": -7.2, "r²SCAN": -7.2, "PBEsol": -7.0, "LDA": -7.2, "methods_agree_on_the_sign": "yes"}}, "r²SCAN+rVV10_structure_at_the_top_by_the_layered_hexagonal_structure": {"cell_A": [[10.111, 0.0, 0.0], [0.0, 11.675, 0.0], [0.0, 0.0, 8.725]], "fractional_positions": {"Al": "0.9974 0.0016 0.9674; 0.1603 0.2430 0.9654; 0.9969 0.1603 0.2189; 0.1647 0.4045 0.2046; 0.9968 0.0024 0.4745; 0.1574 0.2435 0.4735; 0.9984 0.1633 0.7213; 0.1605 0.4063 0.7318; 0.0075 0.5075 0.9495; 0.1600 0.7618 0.9561; 0.0100 0.6797 0.2211; 0.1637 0.9290 0.2167; 0.0046 0.5050 0.4934; 0.1604 0.7674 0.4876; 0.0011 0.6731 0.7221; 0.1639 0.9277 0.7259; 0.3299 0.0054 0.9694; 0.5024 0.2365 0.9640; 0.3279 0.1696 0.2160; 0.5021 0.3874 0.2068; 0.5061 0.2356 0.4735; 0.3291 0.1663 0.7227; 0.3353 0.4758 0.9630; 0.4980 0.7622 0.9494; 0.4961 0.9351 0.2198; 0.4974 0.7689 0.4949; 0.4996 0.9302 0.7235; 0.8332 0.2442 0.9558; 0.6698 0.1569 0.2217; 0.6710 0.9990 0.4733; 0.8331 0.2442 0.4855; 0.6690 0.1603 0.7183; 0.8373 0.4152 0.7219; 0.6645 0.4957 0.9468; 0.8386 0.7537 0.9559; 0.8401 0.9207 0.2233; 0.6693 0.4934 0.4949; 0.8402 0.7543 0.4873; 0.6670 0.6718 0.7216; 0.8343 0.9197 0.7193", "Ga": "0.3296 0.0059 0.4716; 0.5049 0.4003 0.7276; 0.3292 0.6768 0.7259; 0.6703 0.9982 0.9695", "La": "0.3234 0.6576 0.2189; 0.3383 0.4945 0.4703; 0.8484 0.4181 0.2207; 0.6645 0.6718 0.2222", "N": "0.9996 0.0033 0.2190; 0.1559 0.2434 0.2155; 0.9960 0.1632 0.4770; 0.1417 0.4006 0.4750; 0.9965 0.0016 0.7225; 0.1631 0.2430 0.7230; 0.9962 0.1642 0.9631; 0.1564 0.4070 0.9595; 0.0456 0.5252 0.2192; 0.1509 0.7744 0.2188; 0.0045 0.6706 0.4846; 0.1608 0.9275 0.4758; 0.0058 0.5053 0.7231; 0.1559 0.7650 0.7265; 0.0006 0.6711 0.9583; 0.1642 0.9256 0.9664; 0.3281 0.0086 0.2131; 0.5030 0.2289 0.2166; 0.3293 0.1740 0.4689; 0.5284 0.3924 0.4733; 0.3300 0.0048 0.7276; 0.5002 0.2321 0.7210; 0.3295 0.1698 0.9696; 0.5093 0.4006 0.9590; 0.3367 0.4502 0.1876; 0.4877 0.7830 0.2201; 0.3296 0.7002 0.4985; 0.5010 0.9297 0.4786; 0.3303 0.4867 0.7423; 0.5063 0.7654 0.7248; 0.3309 0.6718 0.9496; 0.4965 0.9263 0.9641; 0.6702 0.9963 0.2274; 0.8326 0.2257 0.2200; 0.6717 0.1608 0.4756; 0.8385 0.4180 0.4972; 0.6709 0.9988 0.7151; 0.8327 0.2463 0.7197; 0.6702 0.1644 0.9643; 0.8383 0.4164 0.9453; 0.6406 0.4811 0.2179; 0.8596 0.7640 0.2233; 0.6639 0.6682 0.4986; 0.8358 0.9176 0.4748; 0.6674 0.4997 0.7233; 0.8361 0.7549 0.7190; 0.6672 0.6691 0.9454; 0.8370 0.9159 0.9676"}}, "run_times": ["one route's r²SCAN+rVV10 relaxations and elastic bands in our DFT code, with starts and steps from PET-MAD (96 atoms): 677 s on 8 vCPUs (AMD EPYC 9755).", "a search for paths with PET-MAD, and its r²SCAN+rVV10 saddles in our DFT code, 2 runs (96 atoms): 2,841 to 7,288 s each on 16 vCPUs (AMD EPYC 9755).", "r²SCAN+rVV10 single points in our DFT code, with a search for lower electronic states and Bader charges (96 atoms): 434 s on 8 vCPUs (AMD EPYC 9755).", "the phases, bands and saddle relaxed again in r²SCAN, in our DFT code, with steps from PET-MAD (96 atoms): 367 s on 8 vCPUs (AMD EPYC 9755).", "r²SCAN single points in our DFT code, with a search for lower electronic states (96 atoms): 142 s on 8 vCPUs (AMD EPYC 9755).", "the phases, bands and saddle relaxed again in PBEsol, in our DFT code, with steps from PET-MAD (96 atoms): 502 s on 8 vCPUs (AMD EPYC 9755).", "PBEsol single points in our DFT code, with a search for lower electronic states (96 atoms): 78 s on 8 vCPUs (AMD EPYC 9755).", "the phases, bands and saddle relaxed again in LDA, in our DFT code, with steps from PET-MAD (96 atoms): 383 s on 8 vCPUs (AMD EPYC 9755).", "LDA single points in our DFT code, with a search for lower electronic states (96 atoms): 67 s on 8 vCPUs (AMD EPYC 9755).", "HSE06 single points in our DFT code, with a search for lower electronic states (96 atoms): 34 s on one H100.", "r²SCAN+rVV10 single points in our DFT code, with a search for lower electronic states and Berry phases (96 atoms): 155 s on 8 vCPUs (AMD EPYC 9755).", "r²SCAN single points in our DFT code, with a search for lower electronic states and Berry phases (96 atoms): 131 s on 8 vCPUs (AMD EPYC 9755).", "PBEsol single points in our DFT code, with a search for lower electronic states and Berry phases (96 atoms): 139 s on 8 vCPUs (AMD EPYC 9755).", "LDA single points in our DFT code, with a search for lower electronic states and Berry phases (96 atoms): 106 s on 8 vCPUs (AMD EPYC 9755)."]}